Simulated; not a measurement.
{"property": "capture of carriers at a defect's level", "host": "Hf₀.₅Zr₀.₅O₂ in hafnia's polar orthorhombic form, with Hf and Zr in alternate (001) planes", "formula": "HfZrO4", "space_group": "Pc", "defect": "La on a site of Hf next to Ta on a site of Hf", "symbol": "La_Hf–Ta_Hf", "level": "(-1/-2)", "series": ["Capture at the levels of La_Hf–Ta_Hf in Hf₀.₅Zr₀.₅O₂ in hafnia's polar orthorhombic form, with Hf and Zr in alternate (001) planes", "Capture at the (-1/-2) level of La_Hf in Hf₀.₅Zr₀.₅O₂ in hafnia's polar orthorhombic form, with Hf and Zr in alternate (001) planes, alone and with a neighbouring defect", "Capture at the (-1/-2) level of Ta_Hf in Hf₀.₅Zr₀.₅O₂ in hafnia's polar orthorhombic form, with Hf and Zr in alternate (001) planes, alone and with a neighbouring defect"], "method": "Every value is calculated by DFT, and not measured, in our plane-wave PAW DFT code. Each is under its method's name: the screened hybrid HSE06; DD-r²SCAN, which is r²SCAN with a share of 1/ε∞ = 0.205 of unscreened exact exchange; the middle-range hybrid HISS; or plain r²SCAN, whose gap is too narrow. The cell has 144 sites, on r²SCAN's lattice, with one mean-value k-point and smooth cutoffs centred on 510 eV (HSE06 and HISS) and 540 eV (DD-r²SCAN and r²SCAN). Each charge's start came from a search of many sites, shapes and spins in r²SCAN and HSE06, on an earlier build. HSE06 relaxed those starts. To find two states that a downhill path joins, one charge's structure is then given the other charge and relaxed. Each method relaxed both states at those spins, and followed each along the line through the minima, with closed shells kept unpolarised. Lower electronic states were searched for at both minima's structures, and not at the other points. The points take a looser SCF tolerance than the default, which moved a test's energy by under 0.2 meV. Where the carrier leaves its orbital on the defect, the difference of the two curves is extended as a straight line. Levels have Kumagai and Oba's correction (Phys. Rev. B 89, 195205), and count from that method's own band edges. The ions beyond the cell are added, as a second vibration that a point charge displaces, to the relaxation energies, Huang–Rhys factors, light, barriers and cross-sections. Cross-sections follow Alkauskas, Yan and Van de Walle (Phys. Rev. B 90, 075202), on each method's anharmonic curves. All take HSE06's electron–phonon coupling with the bands within 26 meV of the edge, uncorrected for the cell's charge, and a point charge's Sommerfeld factor at HSE06's harmonic mean mass. That analysis is by our own code. There is no spin–orbit coupling, dispersion term, vibrational entropy or narrowing of the gap by vibrations.", "lab_check": {"result": "This kind missed most of the marks that were set before it was compared with measurements. Only its levels passed. The figures are HSE06's, mostly for Si, Ge and GaN, and no gate oxide or silicon nitride was checked.", "levels": "Passed in HSE06 and DD-r²SCAN, and missed in the other two. 55 of 57 were found, and missed by 0.13 eV on average (10% of the gap), and by up to 0.67. DD-r²SCAN's missed by 0.13, HISS's by 0.18 and r²SCAN's by 0.28. Differences within a host missed by 0.14 eV, which is 90% of their mean size, though those over 0.2 eV had the right sign in 93% of pairs. The only three in oxides (Ga₂O₃ and ZnO) were all about 0.4 eV too shallow (34 to 71% of their depth). HSE06's gaps of GaN and AlN are 8% too narrow, and the other hybrids' 5 to 16% too wide. Oxides' gaps may be further off.", "relaxation_energies": "Missed. 20 were too large by 0.17 eV on average (53% of the measured mean), as an offset and not a factor, and the other hybrids' were larger still. In GaN about 0.07 eV of that comes from how the measured ones are defined. Changes within a host were good to 28%, and those over 0.1 eV had the right sign in 96% of pairs. Ten phonon energies were 37% too low, largely as they leave out the ions beyond the cell.", "light": "Missed. All 16 energies were too low, by 0.45 eV on average (17%; DD-r²SCAN's missed by 12% and HISS's by 11%) and by up to 1.3 in ZnO, though changes over 0.2 eV within a host all had the right sign. Ten widths in GaN were within 11% on average, but their order was unreliable.", "cross_sections": "Missed badly. 30 of 44 got a value. The 16 that release under three times their relaxation energy were off by a median factor of 10, and by up to 10⁵. The other 14 were off by a median factor of about 6,000, and by up to 10¹⁰ or more, nearly all too low, as were all 7 at attractive centres.", "barriers": "Missed. The cross-sections' own had a value for only 11, which missed by 0.02 eV on average, or as much as their size. Of the 16 classical barriers on the curves, 8 were under 0.1 eV, and the rest were 0.12 to 2.3 eV. So a high barrier or a small cross-section here doesn't show that the real capture is slow."}, "known_error": "A random sample, of 69 levels of 25 defects, was repeated in HSE06 in a cell about twice as large, at one k-point. In gaps over 2 eV the levels moved by 0.3% of the gap on average, the relaxation energies by 1.5% of their mean and the barriers by 5% of theirs. In narrower gaps those were 1.3%, 7% and 27%, the last mostly in a few cases. Cross-sections typically moved under twofold, but at worst by over 10⁵ (in Ge). By the later, fuller set of those repeats, about one in nine distances between the minima, and one in seven Huang–Rhys factors, moved by 10% or more. Searching 26 crossings in all coordinates changed their barriers by about 20% of their mean, and lowered 5 by over 0.1 eV. In a small cell, VASP's HSE06 repeated 172 sums of the two relaxation energies to 0.3% of their mean in the wider gaps, and to 0.5% in the narrower. In one more it ended in another electronic state, and was 55% higher. A barrier that rests on an extended curve is rough. Searching 61 defects again, with three times the random moves, found a lower state at 7 of their 183 stable charges (4%).", "definitions": "Q is the mass-weighted distance along the straight line from the higher charge's minimum (x = 0) to the lower's (x = 1). A charge's relaxation energy is its energy at the other's structure above its own minimum. Its phonon energy is from the cell's curvature along Q about that minimum, and its Huang–Rhys factor counts the phonons in its relaxation. A barrier on the curves is the least classical energy at which the two states meet, with the carrier at its band's edge. Tunnelling or a crossing off the line can make a real activation energy far lower, and a repulsive centre's field adds to it. Marcus's is (released − λ)²/4λ, for the mean relaxation energy λ, where the two are within twofold. A capture is inverted if it releases more than the final charge's relaxation energy. Light's energies are vertical ones, between the level and that band's edge. They're given where they lie in the gap and both charges keep the carrier on the defect, and don't show that it glows. A width is at half height, for a Gaussian. It takes one vibration along the line for all those in the cell, and so is narrower than they would give wherever soft and stiff ones both take part. A cross-section is for direct capture by many phonons alone, into one final structure, and is the coefficient over √(3kT/m), with the density-of-states mass. It leaves out capture through excited or hydrogen-like states, other vibrations, Auger capture and light, so a real one can be far larger. The carrier is taken to be in its band, though many oxides trap holes by themselves. A host's atom between the sites, with an empty site beside it, has sometimes just swung aside by about 1 Å, with its bonds whole. A small v is a vacancy.", "notes_with_values_in_HSE06_unless_they_name_another_method": ["In this host HSE06 traps a hole with no defect, about 0.35 eV from its band's edge. So a defect binds one only by as much as its level is deeper than that.", "Some of these results are doubtful; see the notes after them."], "band_gap_eV": {"HSE06": 5.62, "DD-r²SCAN": 6.33, "HISS": 6.49, "r²SCAN": 4.47}, "level_above_valence_band_eV": {"HSE06": 5.14, "DD-r²SCAN": 5.62, "HISS": 6.03, "r²SCAN": 4.25}, "distance_between_the_minima_u½Å": {"HSE06": 6.51, "DD-r²SCAN": 6.6, "HISS": 6.51, "r²SCAN": 6.43}, "longest_move_of_an_atom_Å": {"HSE06": 0.77, "DD-r²SCAN": 0.78, "HISS": 0.75, "r²SCAN": 0.81}, "part_of_each_relaxation_energy_from_ions_beyond_the_cell_eV": 0.29, "states": [{"charge": -1, "net_spin_μB": 1, "structure_in_HSE06": "One Ta lies on a 7-fold site of Hf, with 7 O at 1.99 to 2.20 Å. One La lies on a 7-fold site of Hf, with 8 O at 2.24 to 2.97 Å. Those two atoms are 3.69 Å apart.", "relaxation_energy_eV": {"HSE06": 1.3, "DD-r²SCAN": 1.38, "HISS": 1.56, "r²SCAN": 1.07}, "phonon_energy_meV": {"HSE06": 25, "DD-r²SCAN": 26, "HISS": 26, "r²SCAN": 25}, "Huang_Rhys_factor": {"HSE06": 44.0, "DD-r²SCAN": 46.0, "HISS": 52.0, "r²SCAN": 35.0}}, {"charge": -2, "net_spin_μB": 0, "structure_in_HSE06": "One Ta lies on a 7-fold site of Hf, with 7 O at 1.98 to 2.54 Å. One La lies on a 7-fold site of Hf, with 8 O at 2.30 to 3.03 Å. Those two atoms are 3.42 Å apart. Of the host's other atoms, these have drawn together: Zr–O from 3.23 to 2.32 Å.", "relaxation_is_a_rough_one_from_an_extended_curve_in": "r²SCAN", "relaxation_energy_eV": {"HSE06": 1.19, "DD-r²SCAN": 1.26, "HISS": 1.27, "r²SCAN": 1.07}, "phonon_energy_meV": {"HSE06": 30, "DD-r²SCAN": 30, "HISS": 31, "r²SCAN": 29}, "Huang_Rhys_factor": {"HSE06": 34.0, "DD-r²SCAN": 36.0, "HISS": 36.0, "r²SCAN": 30.0}}], "electron_capture": {"reaction": "La_Hf–Ta_Hf(-1) + e⁻ → La_Hf–Ta_Hf(-2)", "centre": "repulsive", "energy_released_eV": {"HSE06": 0.47, "DD-r²SCAN": 0.71, "HISS": 0.47, "r²SCAN": 0.22}, "Marcus's_barrier_eV": {"HSE06": 0.12, "DD-r²SCAN": 0.07, "HISS": 0.16, "r²SCAN": 0.17}, "absorbed_light_that_frees_the_carrier_eV": {"HSE06": 1.78, "DD-r²SCAN": 2.09, "HISS": 2.02, "r²SCAN": 1.29}, "direct_multiphonon_cross_section_at_300_K_cm²": {"HSE06": 2.5e-21, "DD-r²SCAN": 1.3e-19, "HISS": 1.2e-22, "r²SCAN": 1.2e-21}, "its_range_among_the_hybrids_in_decades": 3.0, "in_HSE06": {"coupling_eV_per_u½Å": 0.024, "coupling_taken_at": "La_Hf–Ta_Hf(-2)", "Sommerfeld_factor_at_300_K": 0.015, "coefficient_at_300_K_cm³_per_s": 2.2e-14, "cross_section_cm²": {"150 K": "under 1e-24", "450 K": 2.7e-19}, "its_activation_energy_near_300_K_eV": 0.35}}, "hole_capture": {"reaction": "La_Hf–Ta_Hf(-2) + h⁺ → La_Hf–Ta_Hf(-1)", "centre": "attractive", "energy_released_eV": {"HSE06": 5.14, "DD-r²SCAN": 5.62, "HISS": 6.03, "r²SCAN": 4.25}, "barrier_on_the_curves_eV": {"HSE06": "over 2.5", "DD-r²SCAN": "over 2.5", "HISS": "over 2.5", "r²SCAN": "over 2.5"}, "Marcus's_barrier_eV": {"HSE06": "over 2.5", "DD-r²SCAN": "over 2.5", "HISS": "over 2.5", "r²SCAN": 2.35}, "emitted_light_eV": {"HSE06": 3.84, "DD-r²SCAN": 4.24, "HISS": 4.47, "r²SCAN": 3.18}, "its_width_at_0_K_eV": {"HSE06": 0.44, "DD-r²SCAN": 0.45, "HISS": 0.46, "r²SCAN": 0.42}, "doubts_on_the_cross_section": "In HSE06 the capture releases over three times its relaxation energy, where one vibration gives far too little, and other routes usually take over. The coupling along the line is very weak, as it is where symmetry forbids it, so other vibrations, or a band just past the edge, may carry the capture. An attractive centre often captures much faster through its hydrogen-like states.", "direct_multiphonon_cross_section_at_300_K_cm²": {"HSE06": "under 1e-24", "DD-r²SCAN": "under 1e-24", "HISS": "under 1e-24", "r²SCAN": "under 1e-24"}, "in_HSE06": {"coupling_eV_per_u½Å": 0.002, "coupling_taken_at": "La_Hf–Ta_Hf(-2)", "Sommerfeld_factor_at_300_K": 18.0}}, "agreement_between_methods": {"the_level_lies": {"in the gap's upper half": "HSE06, DD-r²SCAN, HISS and r²SCAN"}, "the_lower_barrier_on_the_curves_is": {"the electron's": "HSE06, DD-r²SCAN, HISS and r²SCAN"}, "the_electron's_capture_is": {"not inverted": "HSE06, DD-r²SCAN, HISS and r²SCAN"}, "the_hole's_capture_is": {"inverted": "HSE06, DD-r²SCAN, HISS and r²SCAN"}, "range_of_λ_among_the_hybrids_as_percent_of_its_mean": 13}, "atoms_in_HSE06": {"orbital_that_takes_the_carrier": "By Löwdin's projections at x = 0.43 and one k-point, which can make like atoms differ, it has 45% on Ta1 (mostly d) and 15% on Zr2 (mostly d), and 5% on the half of the atoms that is furthest from the defect.", "bonds_and_near_distances_that_change_most_Å_from_-1_to_-2": ["Zr4–O1 3.327 → 2.322", "O7–Ta1 2.201 → 2.541", "Zr4–O14 2.126 → 2.297", "Zr3–O6 2.259 → 2.109", "O4–Ta1 2.132 → 1.984", "Zr4–O13 2.301 → 2.431"], "columns": "atom | place at x = 0, in Å from the defect's middle | move to x = 1, in Å | moments at x = 0 and 1, in μB | Bader charges likewise", "nearest_atoms": ["Ta1 | -1.26 1.34 -0.03 | 0.20 -0.09 0.13 | 0.70 0.00 | 2.69 2.41", "La1 | 1.26 -1.34 0.03 | 0.00 0.09 0.02 | 0.01 0.00 | 2.19 2.13", "O1 | 0.40 0.55 -0.80 | -0.43 -0.44 -0.47 | 0.02 0.00 | -1.34 -1.36", "O2 | -2.17 -0.35 -0.73 | -0.04 -0.01 0.18 | 0.02 0.00 | -1.37 -1.35", "O3 | -2.66 2.23 1.27 | 0.02 -0.02 -0.05 | 0.02 0.00 | -1.38 -1.38", "O4 | -0.68 0.20 1.67 | -0.09 0.01 0.09 | 0.01 0.00 | -1.37 -1.36", "O5 | -0.23 2.79 -1.28 | 0.01 -0.16 0.03 | 0.02 0.00 | -1.36 -1.39", "O6 | -0.06 2.63 1.24 | -0.10 0.17 0.07 | 0.01 0.00 | -1.38 -1.40", "O7 | -2.85 2.26 -1.25 | -0.03 0.06 -0.07 | 0.02 0.00 | -1.38 -1.37", "O8 | -0.14 -2.56 1.39 | -0.01 0.02 -0.01 | 0.00 0.00 | -1.37 -1.38", "O9 | 3.22 -0.33 -0.83 | 0.00 0.01 -0.01 | 0.00 0.00 | -1.36 -1.37", "O10 | 1.96 -0.39 2.10 | 0.00 -0.01 0.01 | 0.00 0.00 | -1.35 -1.36", "O11 | 2.52 -2.90 -1.33 | -0.01 0.03 0.00 | 0.00 0.00 | -1.39 -1.39", "O12 | -0.36 -2.54 -1.33 | 0.01 -0.04 0.02 | 0.00 0.00 | -1.38 -1.37", "Zr1 | 1.01 1.31 -2.58 | -0.03 -0.03 -0.07 | 0.02 0.00 | 2.72 2.72", "Zr2 | 1.00 1.29 2.57 | -0.03 0.03 -0.10 | 0.01 0.00 | 2.72 2.49", "Zr3 | -1.62 3.63 2.53 | -0.04 0.01 0.01 | 0.01 0.00 | 2.73 2.73", "Zr4 | -1.63 -1.42 -2.54 | 0.10 0.17 0.15 | 0.01 0.00 | 2.73 2.73", "O13 | -0.01 -2.43 -3.82 | 0.05 -0.01 0.02 | 0.00 0.00 | -1.39 -1.38", "O14 | -2.65 -2.79 -3.81 | 0.05 0.05 0.04 | 0.00 0.00 | -1.39 -1.40"]}, "curves_in_HSE06": {"columns": "x | Q in u½Å | the cell's energy in eV above its own minimum, of La_Hf–Ta_Hf(-1) | of La_Hf–Ta_Hf(-2). Brackets mark a point that the curve leaves out, as one charge's electrons are changing their state there or before it, and a dash one that wasn't obtained.", "points": ["-0.76 | -4.93 | 2.613 | –", "-0.57 | -3.72 | 1.417 | –", "-0.39 | -2.55 | 0.623 | –", "-0.22 | -1.45 | 0.187 | (1.095)", "0.00 | 0.00 | 0.000 | 0.899", "0.14 | 0.93 | 0.062 | 0.888", "0.29 | 1.86 | 0.194 | 0.848", "0.43 | 2.79 | 0.316 | 0.701", "0.57 | 3.72 | 0.419 | 0.486", "0.71 | 4.65 | 0.536 | 0.259", "0.86 | 5.58 | 0.717 | 0.076", "1.00 | 6.51 | 1.016 | 0.000", "1.20 | 7.82 | 1.760 | 0.219", "1.32 | 8.61 | 2.494 | 0.642", "1.45 | 9.45 | 3.627 | 1.454", "1.57 | 10.22 | 5.130 | 2.670"]}, "host_crystal": {"primitive_cell_Å": ["0.0000 5.0511 0.0000", "-0.0077 0.0000 5.0781", "5.2654 0.0000 -0.0080"], "supercell_matrix": [[-2, 1, -1], [1, -2, -1], [-1, -2, 1]], "nearest_image_Å": 12.5, "means_over_directions_in_r²SCAN": {"optical_permittivity": 4.88, "static_permittivity": 23.6, "mean_longitudinal_optical_phonon_meV": 83}, "masses_of_one_band_and_valley_in_HSE06": {"electron": {"density_of_states": 1.8, "harmonic_mean": 1.8}, "hole": {"density_of_states": 2.5, "harmonic_mean": 1.7}}}, "notes_on_the_results": {"notes_with_values_in_HSE06_unless_they_name_another_method": ["This La_Hf–Ta_Hf(-1) lies 0.03 eV above the lowest that was found at that charge. The level between the two charges' lowest states is at 5.17 eV from the valence band's edge.", "In the search for starts La_Hf–Ta_Hf(-2) had another spin within 0.1 eV, so its spin is undecided.", "At the other charge's structure La_Hf–Ta_Hf(-2) has a lower electronic state than the one whose values are given: by 0.39 eV in HSE06 (net spin 2 μB), 0.55 eV in DD-r²SCAN (net spin 2 μB) and 0.54 eV in HISS (net spin 2 μB).", "In HSE06, DD-r²SCAN, HISS and r²SCAN an atom moves by over 0.6 Å, so one straight vibration describes the change only roughly."]}, "run_times": ["HSE06 relaxation and search for lower electronic states in our DFT code, 3 runs (144 atoms): 44 to 61 s each on one H100.", "HSE06 in our DFT code: both charges' relaxations, the points of both curves, and the searches for lower electronic states (144 atoms): 332 s on one H100.", "HSE06 relaxation of the perfect supercell, and band edges in the primitive cell, in our DFT code (144 atoms): 24 s on one H200.", "HSE06 electron–phonon couplings with the band edges in our DFT code (144 atoms): 64 s on one H100.", "DD-r²SCAN in our DFT code: both charges' relaxations, the points of both curves, and the searches for lower electronic states (144 atoms): 440 s on one H100.", "DD-r²SCAN relaxation of the perfect supercell, and band edges in the primitive cell, in our DFT code (144 atoms): 24 s on one H200.", "HISS in our DFT code: both charges' relaxations, the points of both curves, and the searches for lower electronic states (144 atoms): 448 s on one H100.", "HISS relaxation of the perfect supercell, and band edges in the primitive cell, in our DFT code (144 atoms): 34 s on one H200.", "r²SCAN in our DFT code: both charges' relaxations, the points of both curves, and the searches for lower electronic states (144 atoms): 1,453 s on 32 vCPUs (Intel Xeon 6975P-C).", "r²SCAN relaxation of the perfect supercell, and band edges in the primitive cell, in our DFT code (144 atoms): 17 s on 32 vCPUs (AMD EPYC)."]}